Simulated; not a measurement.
{"material": "amorphous SiO₂/largely crystalline HfO₂ with an oxide layer of 75% Pa and 25% B", "family": "dipole layers between amorphous silica and largely crystalline hafnia", "design": {"dopant": "B", "codopant": "Pa", "share": 75}, "added_cations_1e14_per_cm2": {"B": 1.81, "Pa": 5.44}, "method": "Learned potentials made this structure. NEP89 quenched the two films, and PET-MAD relaxed them, and then, with every mass set to 25 u, melted the middle of the stack at 5000 K, held it at 3200 K for 4.5 ps, cooled it to 1400 K in 9 ps and then to 100 K, and relaxed it. r²SCAN at 500 eV (PAW, Γ point, dipole correction) then relaxed it for up to 12 steps, towards 0.12 eV/Å. Atoms tagged 0 stayed where the potentials put them, and those tagged 2 moved as one body. The undoped stacks' and crystalline oxides' values were calculated beforehand in the DFT code, with the same PAW files. A threshold shift is the vacuum step of a blank, which is the same stack with a layer of HfO₂, less this stack's.", "check_against_measurements": "This method missed its check: for six elements, differences between mean shifts were 0.32 V off, where 0.25 was allowed and predicting no change gives 0.44. That supports a large change's direction, and not its size. The other quantities are unchecked. No measured shift was compared for B. No measured shift was compared for Pa.", "limits": "There is no silicon channel, gate metal or fixed charge, and the layer was put at the interface by hand. The potentials have no explicit long-range electrostatics. PET-MAD's energies favour large dipoles more than r²SCAN's do, so it probably exaggerates differences between layers. The slab's free faces can set its gap. The melt's height is fixed by an assumed volume for each oxide, which the added thickness mostly repeats.", "note": "This is one small glass. Its step scatters from glass to glass by 0.6 to 1.2 V, depending on the layer, so only the mean of many is a prediction. A state's shares are as the DFT code divides it among the atoms, and another division would give other shares.", "zero_of_the_shifts": "The blank only adds HfO₂ to HfO₂, which should shift nothing, yet its vacuum step lies 0.26 ± 0.05 V from that of the stack with no layer, for an unknown cause. So the zero of these shifts is unsure by about that much, and those from the blank were mostly more negative than the measured ones. This layer's mean shift is negative from the blank and positive from the stack with no layer, so the calculation doesn't show which way it moves a threshold.", "threshold_shift_of_all_cells_V": {"mean": -0.244, "standard_error": 0.064, "cells": 126, "mean_from_the_stack_with_no_layer": 0.022}, "r2SCAN": {"vacuum_step_hafnia_less_silica_eV": -1.282, "slab_gap_eV": 2.963, "highest_filled_state_shares": {"O": 0.95, "Si": 0.0, "Hf": 0.04, "Pa": 0.0, "B": 0.0}, "lowest_empty_state_shares": {"O": 0.08, "Si": 0.0, "Hf": 0.0, "Pa": 0.92, "B": 0.0}, "threshold_shift_V": -0.289, "largest_force_left_eV_per_angstrom": 0.06, "dopants": {"B": {"effective_coordination_number": 2.97, "oxygen_bond_angstrom": 1.372, "share_of_its_oxygens_on_Si": 0.5, "share_of_its_oxygens_on_Hf": 0.17}, "Pa": {"effective_coordination_number": 5.29, "oxygen_bond_angstrom": 2.164, "share_of_its_oxygens_on_Si": 0.21, "share_of_its_oxygens_on_Hf": 0.68}}, "Si_O_Si_bridges": 42, "oxygens_on_one_Si": 12, "O_O_bonds": 0}, "structure_from_the_learned_potentials": {"cell_angstrom": [10.5, 10.5, 30.0], "elements": "O Si Si O O Si Si O O Si O O O O O O Si Si O O O O O Si O O O O O Si O O Si Si Si O O O O O Si O Si O O Si O Si O O O O O O Si Si Si O Si O Si O O O O O Si Si Si O O O O O O O Hf O O Hf Hf O Hf O Hf O O Hf O O O Hf O O Hf O Hf O O Hf O O O O Hf O O O Hf Hf O O O Hf O Hf O Hf O O O Hf O Hf O Hf O O O Hf O O Hf O O Hf O Hf O O O Hf O O O O O O O Pa Pa O O Pa O O O O Pa Pa O O O O B O O Pa B O", "tags": "01110110100100100000110011110000010110001101001101000110001101001101100012212112121121211212222111121122221221122221211121122112121112212211212211111111111111111111111111", "positions_angstrom": [[3.617, 1.126, 7.63], [0.862, 2.333, 13.847], [7.147, 2.12, 11.407], [8.13, 1.164, 10.524], [2.63, 7.328, 5.803], [6.143, 7.381, 12.846], [1.478, 1.282, 11.032], [6.095, 4.151, 6.04], [2.183, 8.208, 12.861], [1.507, 3.139, 6.426], [9.418, 0.23, 6.257], [1.362, 7.944, 9.961], [2.141, 4.634, 6.187], [0.182, 6.115, 6.249], [6.094, 2.831, 10.392], [10.441, 2.784, 6.094], [6.279, 2.517, 6.23], [1.749, 6.162, 6.579], [7.219, 9.412, 7.109], [8.988, 1.961, 8.18], [1.23, 2.289, 12.268], [7.89, 3.287, 12.247], [2.459, 2.173, 5.529], [8.832, 9.543, 7.21], [7.248, 6.261, 13.193], [3.872, 8.854, 10.748], [5.013, 7.47, 14.026], [3.783, 5.274, 14.427], [9.32, 8.074, 6.814], [2.61, 7.685, 8.899], [4.846, 8.746, 6.57], [6.202, 2.205, 7.829], [6.778, 5.261, 7.031], [5.79, 10.292, 13.097], [9.443, 6.507, 7.185], [0.188, 1.167, 10.105], [2.047, 3.274, 14.637], [1.699, 2.822, 8.021], [9.465, 6.393, 8.817], [7.808, 2.2, 5.779], [4.54, 6.479, 15.24], [5.532, 6.882, 11.401], [3.26, 8.761, 6.346], [0.507, 5.619, 10.815], [5.09, 1.649, 5.514], [9.194, 1.832, 6.555], [2.76, 1.695, 10.138], [3.06, 9.336, 12.099], [9.324, 9.931, 8.708], [9.634, 7.898, 11.059], [3.969, 6.852, 9.212], [2.619, 8.9, 7.824], [6.53, 4.688, 8.53], [9.317, 10.035, 13.005], [2.226, 4.918, 14.27], [3.077, 2.262, 8.657], [6.088, 8.315, 7.476], [6.265, 6.781, 6.986], [10.478, 6.967, 10.036], [1.793, 10.31, 11.678], [3.602, 1.123, 5.999], [1.371, 5.664, 15.403], [8.343, 5.433, 6.686], [1.749, 6.509, 8.187], [6.108, 10.377, 14.717], [2.509, 10.07, 16.808], [5.746, 3.326, 8.908], [9.259, 0.92, 9.404], [4.945, 7.729, 10.184], [5.972, 8.356, 9.109], [3.092, 10.142, 5.496], [4.138, 3.494, 8.757], [8.993, 6.049, 15.608], [0.351, 7.788, 22.48], [0.4, 9.539, 24.435], [1.793, 9.268, 20.791], [1.766, 9.538, 22.96], [10.021, 3.179, 14.135], [9.827, 5.803, 19.913], [7.015, 2.531, 22.979], [0.556, 7.712, 20.224], [5.604, 0.786, 22.49], [2.387, 3.111, 16.85], [1.714, 2.632, 20.858], [9.606, 4.282, 24.071], [0.937, 0.819, 14.409], [8.459, 9.535, 24.5], [1.031, 4.381, 20.074], [3.687, 7.138, 16.438], [8.126, 4.281, 22.692], [6.291, 1.125, 12.371], [7.015, 6.032, 22.978], [3.202, 9.536, 24.494], [8.46, 6.035, 24.5], [1.766, 2.537, 22.957], [7.718, 5.467, 17.831], [5.766, 7.721, 20.285], [0.382, 8.587, 15.296], [1.279, 7.218, 18.225], [7.018, 9.533, 22.974], [8.026, 0.746, 19.286], [9.201, 7.873, 17.461], [5.645, 2.531, 24.451], [5.599, 4.28, 22.492], [1.765, 6.038, 22.96], [2.881, 7.788, 22.676], [4.43, 10.206, 19.264], [8.129, 7.783, 22.687], [9.605, 7.784, 24.07], [4.785, 3.892, 20.596], [5.807, 4.19, 18.929], [5.6, 7.777, 22.492], [8.459, 2.531, 24.504], [9.607, 0.784, 24.069], [5.646, 6.029, 24.451], [3.068, 6.102, 18.144], [0.349, 4.286, 22.479], [6.092, 0.922, 20.139], [4.218, 2.089, 16.043], [7.564, 8.408, 15.004], [0.402, 2.537, 24.436], [0.675, 10.497, 16.199], [6.839, 2.742, 20.832], [4.348, 4.285, 24.072], [5.644, 9.533, 24.441], [0.17, 6.957, 16.41], [0.591, 0.642, 19.126], [2.883, 0.785, 22.674], [1.626, 6.134, 20.908], [4.348, 7.784, 24.072], [9.397, 10.449, 17.187], [6.898, 7.841, 18.666], [8.323, 9.333, 18.689], [2.879, 4.29, 22.676], [0.401, 6.035, 24.437], [9.52, 1.755, 18.235], [0.354, 0.791, 22.478], [4.349, 0.784, 24.071], [4.331, 2.01, 20.548], [6.659, 9.532, 20.763], [8.132, 0.784, 22.684], [7.46, 7.155, 16.68], [3.202, 2.536, 24.487], [3.202, 6.038, 24.492], [0.574, 2.01, 16.799], [8.046, 3.003, 17.657], [5.833, 1.549, 18.101], [9.816, 3.201, 19.673], [6.537, 9.418, 16.815], [10.499, 8.647, 12.896], [4.46, 0.303, 17.132], [5.934, 5.943, 15.932], [1.772, 5.042, 12.73], [8.475, 4.644, 13.842], [1.395, 4.482, 18.054], [9.415, 8.723, 20.125], [7.008, 3.527, 15.049], [6.703, 5.988, 20.828], [2.381, 0.744, 20.004], [6.079, 3.638, 16.869], [4.152, 7.184, 19.385], [3.871, 4.504, 17.066], [6.495, 8.947, 12.508], [3.214, 4.66, 19.754], [6.807, 9.426, 15.456], [4.157, 10.151, 12.974], [2.956, 1.838, 18.233], [8.105, 4.576, 19.618], [0.624, 5.544, 12.168], [10.144, 6.035, 13.002]]}, "structure_after_r2SCAN": {"cell_angstrom": [10.5, 10.5, 30.0], "elements": "O Si Si O O Si Si O O Si O O O O O O Si Si O O O O O Si O O O O O Si O O Si Si Si O O O O O Si O Si O O Si O Si O O O O O O Si Si Si O Si O Si O O O O O Si Si Si O O O O O O O Hf O O Hf Hf O Hf O Hf O O Hf O O O Hf O O Hf O Hf O O Hf O O O O Hf O O O Hf Hf O O O Hf O Hf O Hf O O O Hf O Hf O Hf O O O Hf O O Hf O O Hf O Hf O O O Hf O O O O O O O Pa Pa O O Pa O O O O Pa Pa O O O O B O O Pa B O", "tags": "01110110100100100000110011110000010110001101001101000110001101001101100012212112121121211212222111121122221221122221211121122112121112212211212211111111111111111111111111", "positions_angstrom": [[3.617, 1.126, 7.63], [0.998, 2.259, 13.779], [7.18, 2.097, 11.384], [8.154, 1.138, 10.51], [2.63, 7.328, 5.803], [6.268, 7.33, 12.763], [1.526, 1.229, 10.989], [6.095, 4.151, 6.04], [2.282, 8.175, 12.838], [1.507, 3.139, 6.426], [9.418, 0.23, 6.257], [1.369, 7.954, 9.962], [2.141, 4.634, 6.187], [0.182, 6.115, 6.249], [6.11, 2.812, 10.391], [10.441, 2.784, 6.094], [6.279, 2.517, 6.23], [1.749, 6.162, 6.579], [7.219, 9.412, 7.109], [8.988, 1.961, 8.18], [1.3, 2.266, 12.194], [7.974, 3.262, 12.185], [2.459, 2.173, 5.529], [8.832, 9.543, 7.21], [7.416, 6.239, 13.059], [3.929, 8.853, 10.74], [5.163, 7.393, 13.972], [3.99, 5.137, 14.305], [9.32, 8.074, 6.814], [2.61, 7.685, 8.899], [4.846, 8.746, 6.57], [6.202, 2.205, 7.829], [6.778, 5.261, 7.031], [5.882, 10.237, 13.068], [9.443, 6.507, 7.185], [0.223, 1.121, 10.08], [2.242, 3.151, 14.528], [1.699, 2.822, 8.021], [9.465, 6.393, 8.817], [7.808, 2.2, 5.779], [4.72, 6.342, 15.141], [5.576, 6.835, 11.359], [3.26, 8.761, 6.346], [0.633, 5.586, 10.74], [5.09, 1.649, 5.514], [9.194, 1.832, 6.555], [2.808, 1.646, 10.116], [3.139, 9.319, 12.094], [9.324, 9.931, 8.708], [9.663, 7.805, 11.079], [3.969, 6.852, 9.212], [2.619, 8.9, 7.824], [6.53, 4.688, 8.53], [9.434, 10.002, 13.005], [2.429, 4.792, 14.145], [3.077, 2.262, 8.657], [6.088, 8.315, 7.476], [6.265, 6.781, 6.986], [10.51, 6.93, 10.013], [1.866, 10.277, 11.656], [3.602, 1.123, 5.999], [1.596, 5.535, 15.293], [8.343, 5.433, 6.686], [1.749, 6.509, 8.187], [6.228, 10.229, 14.692], [2.804, 9.982, 16.586], [5.746, 3.326, 8.908], [9.281, 0.915, 9.392], [4.964, 7.707, 10.173], [5.972, 8.356, 9.109], [3.092, 10.142, 5.496], [4.138, 3.494, 8.757], [9.218, 5.939, 15.461], [0.677, 7.568, 22.323], [0.726, 9.319, 24.278], [2.096, 9.067, 20.629], [2.092, 9.317, 22.803], [10.187, 3.144, 14.059], [10.087, 5.588, 19.783], [7.34, 2.31, 22.821], [0.826, 7.517, 20.1], [5.929, 0.565, 22.333], [2.637, 2.96, 16.748], [2.021, 2.397, 20.711], [9.932, 4.061, 23.913], [1.086, 0.736, 14.304], [8.784, 9.315, 24.343], [1.31, 4.16, 19.978], [3.874, 6.968, 16.356], [8.452, 4.06, 22.534], [6.372, 1.106, 12.4], [7.34, 5.811, 22.821], [3.527, 9.315, 24.337], [8.786, 5.815, 24.343], [2.091, 2.316, 22.8], [7.873, 5.23, 17.625], [6.065, 7.488, 20.151], [0.579, 8.484, 15.209], [1.513, 7.074, 18.092], [7.344, 9.312, 22.817], [8.291, 0.546, 19.166], [9.417, 7.697, 17.324], [5.97, 2.311, 24.294], [5.925, 4.06, 22.335], [2.09, 5.817, 22.803], [3.206, 7.568, 22.519], [4.709, 10.069, 19.057], [8.455, 7.562, 22.53], [9.93, 7.563, 23.913], [5.057, 3.698, 20.471], [6.061, 4.027, 18.809], [5.926, 7.556, 22.334], [8.785, 2.31, 24.346], [9.932, 0.564, 23.912], [5.971, 5.809, 24.294], [3.292, 5.931, 18.063], [0.675, 4.066, 22.321], [6.369, 0.734, 19.972], [4.546, 2.038, 15.928], [7.724, 8.277, 14.896], [0.728, 2.316, 24.278], [0.929, 10.37, 16.078], [7.135, 2.547, 20.665], [4.673, 4.064, 23.915], [5.97, 9.313, 24.284], [0.411, 6.84, 16.287], [0.912, 0.461, 18.979], [3.209, 0.565, 22.517], [1.924, 5.937, 20.741], [4.674, 7.564, 23.915], [9.675, 10.277, 17.096], [7.163, 7.599, 18.521], [8.562, 9.134, 18.566], [3.205, 4.069, 22.519], [0.726, 5.815, 24.279], [9.794, 1.563, 18.162], [0.68, 0.57, 22.321], [4.675, 0.563, 23.914], [4.616, 1.821, 20.419], [6.93, 9.32, 20.578], [8.457, 0.563, 22.526], [7.688, 6.958, 16.552], [3.528, 2.316, 24.33], [3.528, 5.818, 24.334], [0.823, 1.877, 16.712], [8.315, 2.856, 17.717], [6.105, 1.426, 17.93], [10.102, 2.993, 19.609], [6.816, 9.323, 16.766], [10.602, 8.608, 12.835], [4.754, 0.197, 16.938], [6.122, 5.79, 15.794], [1.971, 4.967, 12.608], [8.65, 4.609, 13.718], [1.654, 4.318, 17.943], [9.694, 8.543, 19.977], [7.334, 3.478, 15.016], [7.015, 5.761, 20.679], [2.697, 0.533, 19.872], [6.287, 3.532, 16.762], [4.429, 6.958, 19.3], [4.116, 4.366, 16.976], [6.568, 8.912, 12.429], [3.476, 4.427, 19.63], [7.006, 9.288, 15.397], [4.245, 10.127, 12.971], [3.232, 1.629, 18.071], [8.393, 4.355, 19.448], [0.817, 5.497, 12.087], [10.354, 5.967, 12.953]]}, "run_times": ["melt and quench of 2 cells with the learned potential PET-MAD, 64 runs (170 atoms): 2,174 to 5,826 s each on 4 vCPUs (AMD EPYC, Intel Xeon).", "r²SCAN relaxation, 128 runs (170 atoms): 224 to 2,794 s each on 16 vCPUs (AMD EPYC, Intel Xeon).", "HSE06 single point, 4 runs (170 atoms): 547 to 1,471 s each on 16 vCPUs (AMD EPYC, Intel Xeon)."]}